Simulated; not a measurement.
{"formula": "La4NiIn12", "space_group": "Im-3m", "property": "relaxed structure and formation energy", "method": {"name": "r²SCAN", "program": "dft", "known_error": "On alloys and other crystals with few anions or none in our tests, it missed measured formation enthalpies by 0.05 eV per atom and volumes by 1.5% on average. Its competing phases and elements may have used any of our builds. Put on one zero, their energies agreed within 0.13 meV per atom in nine of ten, but about one magnetic run in fifty ended in another state."}, "notes": ["A learned potential took the relaxation's first steps, and DFT finished it. No distortion of lower symmetry was looked for, except any that an order of spins or orbitals brings, so the crystal may be unstable against one.", "The hull is built from a list of measured and predicted phases of these elements, in the same method. Most of those were relaxed by a learned potential and then loosely by DFT, which in a few left the potential's cell as it was.", "In our tests the cohesive energies of 22 transition metals missed by 0.4 eV per atom on average, and a compound carries its elements' errors in proportion.", "The states at the Fermi level are averaged over about 0.1 eV.", "A label such as In1 counts that element's sites, in the structure's order.", "The formation energy is relative to double hcp La, ferromagnetic fcc Ni and tetragonal In.", "Our list of phases has no other structure of this formula, so none was compared."], "values": {"formation_energy_eV_per_atom": -0.574, "energy_above_hull_meV_per_atom": 1, "cohesive_energy_eV_per_atom": 3.47, "band_gap_eV": 0.0, "states_at_fermi_level_per_eV_per_atom": 0.26, "unenhanced_sommerfeld_coefficient_mJ_per_K2_per_mol_of_atoms": 0.61, "density_g_per_cm3": 7.59, "volume_Å3_per_atom": 25.64, "magnetic_order": "none", "dimensions_of_bonding": 3, "is_polar": false, "nearest_neighbours_Å": {"Ni–In": 2.64, "In–In": 3.2, "La–In": 3.38}, "neighbours": {"La": "12 In (6 at 3.38 and 6 at 3.39 Å) [cuboctahedron]", "Ni": "6 In at 2.64 Å [octahedron]", "In1": "8 In (4 at 3.20 and 4 at 3.38 Å) and 4 La at 3.38 Å [cuboctahedron]", "In2": "1 Ni at 2.64 Å, 4 In at 3.20 Å and 4 La at 3.39 Å"}, "lowest_mixture_of_other_formulas": [{"formula": "LaIn3", "space_group": "P6_3/mmc", "share_of_atoms": 0.471, "formation_energy_eV_per_atom": -0.598, "structure_is_by_analogy": true}, {"formula": "LaNiIn4", "space_group": "Cmcm", "share_of_atoms": 0.353, "formation_energy_eV_per_atom": -0.494, "structure_is_from": "the Materials Project"}, {"formula": "LaIn2", "space_group": "Imma", "share_of_atoms": 0.176, "formation_energy_eV_per_atom": -0.67, "structure_is_from": "the Materials Project"}], "energy_above_that_mixture_meV_per_atom": 1}, "structure": {"cell": {"a": 9.552}, "sites": [["La", "8c", 0.25, 0.25, 0.25], ["Ni", "2a", 0, 0, 0], ["In", "12d", 0.25, 0, 0.5], ["In", "12e", 0.2767, 0, 0]], "relaxed_in": "r²SCAN", "before_relaxation": {"source": "a calculated one from the Alexandria database", "space_group": "Im-3m", "cell": {"a": 9.613}, "sites": [["La", "8c", 0.25, 0.25, 0.25], ["Ni", "2a", 0, 0, 0], ["In", "12d", 0.25, 0, 0.5], ["In", "12e", 0.2765, 0, 0]]}}, "notes_on_the_results": {"notes": ["The relaxed crystal is itself among the listed phases, one from Alexandria.", "No moments survive from a start with parallel spins.", "Its electrons could fill whole bands, but these overlap the next by at least 0.85 eV."]}, "run_times": {"relaxation_and_ground_state": ["The learned potential PET-OMat, first guess at the structure, which DFT may not use (17 atoms): 9 s on 4 vCPUs (AMD EPYC).", "r²SCAN single point, 3 runs (17 atoms): from 12 s (5×5×5 k-mesh, light settings) to 16 s (5×5×5 k-mesh, spin-polarised, light settings) on 4 vCPUs (AMD EPYC), summing to 41 s.", "r²SCAN single point (17 atoms, 8×8×8 k-mesh): 12 s on 16 vCPUs (AMD EPYC).", "r²SCAN relaxation (17 atoms, 5×5×5 k-mesh, 4 steps): 9 s on 16 vCPUs (AMD EPYC).", "r²SCAN single point with band energies (17 atoms, 5×5×5 k-mesh, bands at 29 k-points): 11 s on 16 vCPUs (AMD EPYC).", "Together these used 12 vCPU-minutes."]}}